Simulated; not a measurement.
{"formula": "Ag3BiCd2O6", "space_group": "C2/m", "property": "point defect", "of": {"defect": "Sn on Bi's site"}, "method": {"name": "HSE06 supercell at one k-point, with the atoms held where r²SCAN left them after a search in PBEsol, and corrected for its size", "program": "VASP 6.6.1, with our DFT code for the band gap and the permittivities, and pydefect 0.10.1 for the correction", "known_error": "Only two deep acceptors' levels were checked, which were 0.06 and 0.13 eV deeper than measured; those tests had no host whose gap r²SCAN closes."}, "notes": ["Charges from +1 to −1 were calculated, in a supercell of 48 atoms whose images lie 9.5 Å apart. There, at one mean-value k-point, away from Γ, VASP relaxed six defect structures with PBEsol, and then, with r²SCAN, the best at each charge that the defect held. A relaxation stops, often at its first step in the second functional, once it is predicted to gain under 4 meV more in the first or 8 meV in the second, and that gain is counted. One that runs out of steps may have up to 50 meV left. The size correction (after Kumagai and Oba) uses a static permittivity of 7.0 to 9.0 by axis, from our DFT code's perturbation theory with r²SCAN. That functional gives this crystal next to no gap, so the permittivity is a rough one, from a coarse k-mesh that avoids the points of high symmetry, and with the response to a field in HSE06.", "Only the nearest neighbours are listed, so longer bonds may be left out.", "The values leave out spin–orbit coupling.", "The remaining notes are on the crystal's structure and ground state.", "r²SCAN puts Cu's and Ag's filled d levels too high, so such a compound's gap is typically 0.8 to 1.5 eV too narrow, and can close."], "caution": "Some of these results are doubtful; see the notes after them.", "values": {"host_band_gap_eV": 0.75, "stable_charges": [0, -1], "transition_levels": [{"charges": "0/-1", "above_valence_band_eV": null, "below_conduction_band_eV": null}]}, "structure": {"cell": {"a": 5.834, "b": 10.142, "c": 6.689, "beta": 107.87}, "sites": [["Ag", "2a", 0, 0, 0], ["Ag", "4g", 0, 0.3494, 0], ["Bi", "2d", 0, 0.5, 0.5], ["Cd", "4h", 0, 0.1669, 0.5], ["O", "4i", 0.1289, 0, 0.3252], ["O", "8j", 0.0926, 0.3454, 0.325]], "relaxed_in": "r²SCAN", "starting_structure": "a guess, made by putting other elements into another crystal's structure, and relaxing or resizing it with learned potentials"}, "ground_state": {"method": "r²SCAN", "program": "our DFT code", "energy_above_hull_meV_per_atom": 0, "magnetic_order": "none"}, "notes_on_the_results": {"notes": ["VASP then ran HSE06 on two of the defect's structures and on the perfect cell, with the atoms held. Those are the states that were stable in r²SCAN or might become so, and the hybrid hasn't tested any other charge. The valence-band top is the perfect cell's highest level, moved by r²SCAN's step from its k-point to the true top, and the gap of 0.8 eV is HSE06's by our DFT code.", "A carrier is widely spread in the hybrid. In so small a cell its exchange with itself and the size correction then make its level too deep, so that isn't settled. In our tests such acceptors came out 0.15 to 0.35 eV deeper than measured.", "As the Fermi level rises through the gap, the defect's charge goes from 0 to −1. (0/−1) isn't settled, and came out 0.46 eV above the valence-band top and 0.29 eV below the conduction-band bottom. No positive state was found to be stable in the gap.", "Counting from the valence-band top, the study from r²SCAN's energies, in the same gap, has (0/−1) at 0.27 eV.", "At a charge of −1, it has 6 O at 2.09 Å, where Bi had 6 O at 2.12 Å. At a charge of 0, with one unpaired electron, it has 6 O at 2.09 Å, where Bi had 6 O at 2.12 Å.", "At a charge of 0 a carrier has a wide orbital, which in so small a cell gains up to 0.17 eV too much by exchange with itself, so it may be bound that much less.", "Not every starting structure settled in the search for a distortion that traps a hole at a charge of −1, so a lower state at a charge of 0 may have been missed.", "In r²SCAN the crystal's bands meet or nearly do, so its step to the valence-band top is rough."]}, "run_times": {"this_property": ["Our DFT code, r²SCAN single point (12 atoms, 48 k-points): 8 s on 4 vCPUs (AMD EPYC).", "Our DFT code, HSE06 single point with band energies, 2 runs (12 atoms, 100 k-points, bands at 5 k-points): 2.2 to 2.4 min each on 16 vCPUs (AMD EPYC).", "Our DFT code, HSE06 single point (12 atoms, 100 k-points): 90 s on 16 vCPUs (AMD EPYC).", "Our DFT code, r²SCAN single point with band energies (12 atoms, 100 k-points, bands at 4 k-points): 13 s on 4 vCPUs (AMD EPYC).", "Our DFT code, r²SCAN DFPT permittivity and Born charges with their ground state (12 atoms, 45 k-points): 2.7 min on 16 vCPUs (AMD EPYC).", "Our DFT code, HSE06 DFPT permittivity and Born charges with their ground state (12 atoms, 45 k-points): 27 min on 16 vCPUs (AMD EPYC).", "Our DFT code, r²SCAN DFPT Γ-point phonons with their ground state (12 atoms, 45 k-points): 15 min on 16 vCPUs (AMD EPYC).", "pydefect, finite-size charge corrections, 6 runs: 2 to 3 s each on 4 vCPUs (AMD EPYC), summing to 16 s.", "Its runs, timed or not, include those on the perfect crystal, and the semilocal search for the defect's structures."]}}